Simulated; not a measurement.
{"formula": "FePdBr7", "space_group": "Pc", "property": "orbital make-up of the electronic states", "method": {"name": "r²SCAN+U+rVV10 (U = 2.5 eV on Fe), with Löwdin's projections of the states", "program": "our DFT code", "known_error": "In our tests on eleven compounds of Cr to Ni, VASP's U, which acts on other orbitals than our DFT code's, gave the d states 1 to 9 points more of the valence edge, in one made the lowest empty state another band's, and moved the d states' centre up by up to 0.4 eV and the anion's p down by up to 0.6 in the five where those were compared, while another choice of orbitals often changes a share by 10 to 60% of itself."}, "notes": ["Our DFT code projects the states on free atoms' orbitals, made orthogonal by Löwdin's method, and our own script averages over energy, so counts and shares are approximate.", "A shell's centre is the mean energy of the middle 80% of its filled states, over all its element's atoms, and its marks are the means around their 10% and 90% points. Its count includes its share of the bonds, so a formally empty shell has one too.", "Energies are from the valence-band top, and states are counted down to −12 eV, or −17 for Br 4p. A shell may have gaps between its marks, so its centre is a mean and needn't be a level. Weight in a distant band can pull a mark far out, and the centre too.", "The U lowers the filled states of the shell that it acts on and raises the empty ones, so these figures depend on its size.", "The shares of the highest filled and the lowest empty state are means over any states that are degenerate with them. Those within 0.3 eV can differ, since a flatter band nearby can outweigh that state.", "The rest of the states lies in shells that aren't named, such as most elements' outer s, or in no orbital, as between the atoms. Most metals' empty p shells aren't projected on, so their neighbours' counts and shares take in part of that weight.", "These states are calculated without spin–orbit coupling, which would split Br 4p.", "The remaining notes are on the crystal's structure and ground state.", "In our tests on five chlorides and bromides, the gap in r²SCAN with a U was up to 1.5 eV too narrow.", "r²SCAN+U+rVV10 can choose the wrong magnetic order, or give one to a crystal that really has none."], "caution": "The crystal's structure or ground state is in some doubt; see the notes after the results.", "structure": {"cell": {"a": 6.346, "b": 6.278, "c": 14.136, "beta": 101.12}, "sites": [["Fe", "2a", 0, -0.0009, 0], ["Pd", "2a", 0.2293, 0.4189, 0.6348], ["Br", "2a", 0.1153, 0.3563, 0.253], ["Br", "2a", 0.3386, 0.1695, 0.5047], ["Br", "2a", 0.4509, 0.2208, 0.7644], ["Br", "2a", 0.5315, 0.3527, 0.1283], ["Br", "2a", 0.761, 0.1227, 0.3657], ["Br", "2a", 0.9105, 0.1655, 0.6397], ["Br", "2a", 0.9856, 0.3749, 0.9888]], "relaxed_in": "r²SCAN+U+rVV10 (U = 2.5 eV on Fe)", "starting_structure": "a calculated one from the Open Quantum Materials Database"}, "values": {"filled_shells": {"Fe 3d": {"electrons_per_atom": 6.0, "centre_eV": -6.14, "lower_mark_eV": -6.9, "upper_mark_eV": -2.1}, "Pd 4d": {"electrons_per_atom": 8.6, "centre_eV": -3.56, "lower_mark_eV": -4.7, "upper_mark_eV": -1.1}, "Br 4p": {"electrons_per_atom": 5.3, "centre_eV": -2.02, "lower_mark_eV": -4.4, "upper_mark_eV": -0.3}}, "shares_within_0.3_eV_of_the_valence_band_top_percent": {"Br 4p": 95, "Pd 4d": 3, "Fe 3d": 1, "the rest": 1}, "shares_within_0.3_eV_of_the_conduction_band_bottom_percent": {"Br 4p": 56, "Pd 4d": 23, "Fe 3d": 19, "the rest": 3}, "shares_of_the_highest_filled_state_percent": {"Br 4p": 94, "Pd 4d": 5, "Fe 3d": 1}, "shares_of_the_lowest_empty_state_percent": {"Br 4p": 57, "Pd 4d": 23, "Fe 3d": 17, "the rest": 3}}, "ground_state": {"method": "r²SCAN+U+rVV10", "program": "our DFT code", "energy_above_hull_meV_per_atom": 102, "magnetic_order": "antiferromagnetic"}, "notes_on_the_results": {"notes": ["The remaining notes are on the crystal's structure and ground state.", "The crystal's relaxation moved far from the starting structure."]}, "run_times": {"this_property": ["Our DFT code, r²SCAN+U+rVV10 single point with density of states (36 atoms, 45 k-points, 180-point k-mesh for the density of states, spin-polarised): 10 min on 16 vCPUs (Intel Xeon)."]}}